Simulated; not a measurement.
{"property": "XPS core-level shifts at a defect", "host": "zinc-blende ZnSe", "formula": "ZnSe", "space_group": "F-43m", "defect": "As on a site of Se", "symbol": "As_Se(-1)", "charge": -1, "series": ["Core-level shifts of the host's atoms around a guest on a site of Se in zinc-blende ZnSe"], "method": "Every value is calculated by DFT, and not measured, in the plane-wave PAW program VASP 6.6.1. The cell has 216 sites, on a lattice from r²SCAN in our DFT code, with one mean-value k-point, a cutoff of 320 eV, a finer grid for the density than usual and the PAW files As_GW, Se_GW and Zn. The start is the lowest state of this charge in an earlier search of many sites, shapes and spins, in r²SCAN and HSE06. Its relaxation is in the meta-GGA r²SCAN, as a closed shell. That state's bonds, charges and core levels are used to choose at most three atoms, within 5.5 Å of the defect. On that structure, r²SCAN, the screened hybrid HSE06 and the GGA PBEsol give each one's binding energy as the difference of two total energies (ΔSCF), without and with a whole core hole. Its electron leaves the cell, the valence electrons relax, and the atoms and the other core electrons are held. The hole has no spin, and there is no spin–orbit coupling. Such an energy holds a constant of the PAW file, so only its shift is given, from a reference in the same supercell. Our own code aligns each cell with the perfect one by its far atoms' core levels, and takes out the potential of a charged defect's images, as Kumagai and Oba's point charges (Phys. Rev. B 89, 195205) in the crystal's calculated static permittivity. Bader charges are from critic2, with the smooth valence density summed in the whole density's basins, so they can differ from all-electron ones. The warm-ups start from neutral atoms' density, which in a charged cell draws a harmless warning from VASP's mixer (BRMIX).", "definitions": "A positive shift is to a higher binding energy. It's that between two peaks of one sample, with one Fermi level, in the limit of few defects. A defect that moves the Fermi level also moves all the peaks together, which isn't counted. A charged defect's own potential is counted, with no screening by free carriers or by a nearby defect of the other sign. The initial-state part is from the Kohn–Sham core level in the ground state, and the screening part is the rest, which is negative where the electrons screen the hole better than at the reference. The final state is the one that an SCF with a closed shell reached, and there are no satellites, widths or intensities. Few atoms lie beside a dilute defect, so a shift doesn't show that its peak could be seen. A small v is a vacancy.", "lab_check": "This method missed its lab check, whose mark was a mean miss of 25%. On 36 shifts of a host's atom with one or two known bonds changed, r²SCAN's mean miss was 0.63 eV, or 56% of the measured shifts' mean size (59% in HSE06 and 52% in PBEsol). Of the 34 that were measured at 0.3 eV or more, it gave 33 the right sign and 1 almost no shift, but it gave the smaller shift of Si–H in silicon the wrong sign. All are lines of O, C, Si, Ge or As, so no metal's line was checked, and none was measured at a lone defect in a bulk crystal. They are of the same bond at a surface, at an interface or in a film, where its strain, screening and charge differ. Our shift was too large in 13 of the 14 where our defect was charged (mostly O–H), and too small in 15 of the 22 where it was neutral. On 6 shifts between two forms of a guest, mostly in heavily doped or implanted samples, r²SCAN's mean miss was 2.55 eV (89%), with every sign right. Most of that miss is from two shifts in SiO₂ between forms of opposite charge, which it made about 2.5 times too large.", "known_error": "In our tests in r²SCAN, a cell about twice as large moved 35 shifts at 16 charged defects by a mean 0.02 eV (1.5% of their mean size) and at most 0.08, and 12 shifts at 6 neutral ones by a mean 0.04 eV (6%) and at most 0.15, at a deep defect in silicon. A cutoff of 600 eV with harder PAW files for the light elements moved 20 shifts by a mean 0.01 eV (0.7%). Like atoms' core levels in the perfect cells differ by up to 0.04 eV, and mostly by under 0.01, so a shift of under 0.1 eV means little. Searching 47 defects again, with three times the random moves, found a state that was over 0.1 eV lower at 5 of their 154 stable charges (3%), all in oxides.", "notes": ["As's own line isn't given, as this defect is the reference for As's other forms in this crystal."], "lines": [{"line": "Zn 2p", "atom": "Zn4", "which": "the Zn whose bonds the defect changes most, or one of several such, which is on or near a site of its own, 2.4 Å from the nearest part of the defect", "neighbours_in_r²SCAN": "1 As at 2.36 Å and 3 Se at 2.49 Å", "Bader_charge_in_r²SCAN_e": 0.7, "against": "the line of Zn in the perfect crystal", "shift_eV": {"r²SCAN": -0.8, "HSE06": -0.83, "PBEsol": -0.73}, "agreement_between_methods": "The three methods agree on the sign. They span 0.10 eV, or 13% of their mean size.", "parts_in_r²SCAN_eV": {"initial_state": -0.67, "screening": -0.13}, "alignment_and_images_included_in_r²SCAN_eV": -0.25, "reference_sites_in_r²SCAN": [{"neighbours": "4 Se at 2.45 Å", "Bader_charge_e": 0.8}], "shift_in_r²SCAN_in_a_cell_of_440_sites_eV": -0.8}, {"line": "Se 3d", "atom": "Se13", "which": "of the Se at and around the defect, the one with the largest initial-state shift, which is on or near a site of its own, 4.0 Å from the nearest part of the defect", "neighbours_in_r²SCAN": "4 Zn at 2.43 to 2.49 Å", "Bader_charge_in_r²SCAN_e": -0.8, "against": "the line of Se in the perfect crystal", "shift_eV": {"r²SCAN": -0.41, "HSE06": -0.41, "PBEsol": -0.38}, "agreement_between_methods": "The three methods agree on the sign. They span 0.03 eV, or 7% of their mean size.", "parts_in_r²SCAN_eV": {"initial_state": -0.39, "screening": -0.02}, "alignment_and_images_included_in_r²SCAN_eV": -0.24, "reference_sites_in_r²SCAN": [{"neighbours": "4 Zn at 2.45 Å", "Bader_charge_e": -0.8}], "shift_in_r²SCAN_in_a_cell_of_440_sites_eV": -0.41}], "structure_in_r²SCAN": {"shape": "One As lies on a 4-fold site of Se, with 4 Zn at 2.36 Å.", "largest_force_eV_per_Å": 0.01, "triplet_above_the_closed_shell_at_this_structure_and_k_point_eV": 2.28, "nearest_and_most_shifted_atoms": {"columns": "atom, x, y and z (Å from the defect's middle), Bader charge (e), and initial-state shift (eV; Se 3d and Zn 2p) from its own site in the perfect crystal, or for one of the defect's own atoms from its reference", "rows": ["As1 0.000 0.000 0.000 -0.74 –", "Zn2 1.367 1.358 -1.356 +0.70 -0.67", "Zn3 1.362 -1.358 1.361 +0.70 -0.67", "Zn4 -1.361 1.360 1.361 +0.70 -0.67", "Zn5 -1.361 -1.364 -1.359 +0.70 -0.67", "Se6 0.017 2.842 -2.840 -0.80 -0.39", "Se7 -2.841 -0.014 -2.842 -0.80 -0.39", "Se8 -0.010 -2.846 -2.839 -0.80 -0.39", "Se9 -0.011 2.842 2.844 -0.80 -0.39", "Se10 -2.843 2.844 0.014 -0.80 -0.39", "Se11 2.849 0.009 -2.839 -0.80 -0.39", "Se12 -2.841 0.011 2.846 -0.80 -0.39", "Se13 -2.842 -2.846 -0.008 -0.80 -0.39", "Se14 0.016 -2.842 2.846 -0.80 -0.39", "Se15 2.846 -0.012 2.845 -0.80 -0.39", "Se16 2.848 2.843 -0.009 -0.80 -0.39"]}, "primitive_cell_Å": ["2.8333 -2.8333 0.0000", "-2.8333 0.0000 -2.8333", "2.8333 2.8333 0.0000"], "supercell_matrix": [[-3, 0, 3], [-3, 0, -3], [-3, -6, -3]], "nearest_image_Å": 17}, "run_times": ["r²SCAN relaxation in VASP, with core levels and a triplet's single point (216 atoms): 1,949 s on 16 vCPUs (AMD EPYC).", "r²SCAN relaxation of the perfect cell in VASP, with core levels (216 atoms): 1,270 s on 16 vCPUs (AMD EPYC).", "r²SCAN single point in VASP, and its Bader charges in critic2, 2 runs (216 atoms): 962 to 1,824 s each on 16 vCPUs (AMD EPYC).", "r²SCAN single points without a core hole and with each, in VASP, from a semilocal warm-up, 3 runs (216 atoms): 1,303 to 2,217 s each on 16 vCPUs (Intel Xeon).", "HSE06 single point without a core hole, in VASP, from a semilocal warm-up, 2 runs (216 atoms): 4,894 to 6,090 s each on 16 vCPUs (AMD EPYC, Intel Xeon).", "HSE06 single point with a core hole, in VASP, from a semilocal warm-up, 4 runs (216 atoms): 5,152 to 7,832 s each on 16 vCPUs (AMD EPYC, Intel Xeon).", "PBEsol single points without a core hole and with each, in VASP, from a semilocal warm-up, 3 runs (216 atoms): 960 to 1,339 s each on 16 vCPUs (AMD EPYC, Intel Xeon).", "PBEsol single point without a core hole, in VASP, from a semilocal warm-up (216 atoms): 450 s on 16 vCPUs (AMD EPYC).", "r²SCAN relaxation in VASP, with core levels and a triplet's single point (440 atoms): 6,988 s on 32 vCPUs (Intel Xeon).", "r²SCAN relaxation of the perfect cell in VASP, with core levels (440 atoms): 2,723 s on 32 vCPUs (Intel Xeon).", "r²SCAN single points without a core hole and with each, in VASP, from a semilocal warm-up, 3 runs (440 atoms): 4,364 to 9,763 s each on 32 vCPUs (AMD EPYC, Intel Xeon)."]}